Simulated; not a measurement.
{"formula": "Ce2Ni2Sn", "space_group": "Immm", "property": "electric field gradients and quadrupole couplings", "method": {"name": "r²SCAN", "program": "our DFT code", "known_error": "In our tests on 74 crystals, none a known magnet or with a U, 83 quadrupole couplings lay typically 10% from the measured ones, but small ones can be far off, and in four salts with nearly degenerate d orbitals Fe's Mössbauer splittings were mostly 1.6 to 3 times too large."}, "notes": ["The gradients are for atoms at rest. Vzz is the tensor's principal value of largest size. A coupling is the size of eQVzz/h, for the isotope's tabulated quadrupole moment Q (Stone, IAEA, INDC(NDS)-0833, 2021).", "Spin–orbit coupling is left out, which can move the gradients at and beside Ce and Sn. In our tests it moved some heavy elements' by next to nothing, and Bi's in Bi₂Se₃ by over half.", "The gradient at Ni is less sure than the known error says. In our repeats of gradients over 0.3 × 10²¹ V/m² that passed our other checks, our DFT code's and VASP's sizes differed by over a quarter at 17 of 48 sites of Ni and 12 of 44 of Ir, against 4% of all others.", "The gradients are those of the magnetic state, whose order, uneven filling of the orbitals or slight distortion can give a site a gradient or an asymmetry that the structure's symmetry forbids. Where it makes a site's atoms differ, the largest is given. An NQR line leaves out the hyperfine field of that order, which would split it.", "The remaining notes are on the crystal's structure and ground state.", "A real form can lie above another if it is made at high pressure or temperature. DFT can also misrank two forms, as r²SCAN puts rutile above anatase, and hcp Co above bcc.", "r²SCAN leaves the 4f electron of trivalent Ce at the Fermi level, which can make an insulator a metal. A partly filled 4f shell has several states in r²SCAN, and a calculation can end in one that is up to 0.1 eV per atom above the lowest.", "r²SCAN can give a metal moments that are too large, or that the real one lacks, and can choose the wrong order."], "caution": "Some of these results are doubtful; see the notes after them.", "values": {"sites": {"Ce": {"Vzz_1e21_V_per_m2": null}, "Ni": {"Vzz_1e21_V_per_m2": 5.92, "asymmetry": 0.48, "Vzz_axis": "along c", "isotope": "61Ni", "quadrupole_coupling_size_MHz": 23.2, "highest_NQR_line_MHz": 12.0}, "Sn": {"Vzz_1e21_V_per_m2": -4.54, "asymmetry": 0.65}}}, "structure": {"cell": {"a": 4.349, "b": 5.735, "c": 8.469}, "sites": [["Ce", "4i", 0, 0, 0.3], ["Ni", "4g", 0, 0.2863, 0], ["Sn", "2b", 0, 0.5, 0.5]], "relaxed_in": "r²SCAN", "starting_structure": "a calculated one from the Materials Project"}, "ground_state": {"method": "r²SCAN", "program": "our DFT code", "energy_above_hull_meV_per_atom": 53, "magnetic_order": "ferromagnetic"}, "notes_on_the_results": {"notes": ["In 10²¹ V/m², Vzz comes out as −7.18 (asymmetry 0.75) at Ce. That isn't given as a value, since the f shell may be partly filled, and this calculation can't be relied on for which of its orbitals are filled.", "By Löwdin's projections, Ni's d orbitals hold 8.88 electrons, and dxy + dx²−y² − (dxz + dyz)/2 − dz² is −0.01, with z along the axis of Vzz. These counts move charge from anions to cations, so they compare only between sites with like neighbours, and to about 0.03 electron. A positive imbalance makes Vzz more positive, but uneven p orbitals, which aren't counted, often outweigh it.", "At Sn, a coarser mesh of k-points may change the gradient by up to a quarter, or by 0.04 × 10²¹ V/m² where it is small.", "The remaining notes are on the crystal's structure and ground state.", "Another structure of this formula, one built by analogy with a form of Pu₂Ni₂Sn, in space group P4/mbm, lies 27 meV per atom below the crystal."]}, "run_times": {"this_property": ["Our DFT code, r²SCAN single point with electric field gradients, 2 runs (5 atoms, spin-polarised): 1.9 min (1,728 k-points) and 4.5 min (4,000 k-points) on 16 vCPUs (AMD EPYC).", "Our DFT code, r²SCAN single point (5 atoms, 1,024 k-points, spin-polarised): 4.2 min on 4 vCPUs (AMD EPYC).", "Together these used 2.0 vCPU-hours."]}}